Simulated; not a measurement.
{"formula": "C5H5AgClN3O3", "space_group": "P2_12_12", "property": "relaxed structure and formation energy", "method": {"name": "r²SCAN+rVV10", "program": "dft", "known_error": "On molecular and organic crystals with hydrogen in our tests, none with a Hubbard U, it put 14 formation energies 0.1 eV per atom below their measured enthalpies, and made volumes 5% too small, on average. Its competing phases and elements may have used any of our builds. Put on one zero, their energies agreed within 0.13 meV per atom in nine of ten, but about one magnetic run in fifty ended in another state."}, "notes": ["The hull is built from a list of measured and predicted phases of these elements, in the same method. Most of those were relaxed by a learned potential and then loosely by DFT, which in a few left the potential's cell as it was.", "In our tests the cohesive energies of 22 transition metals missed by 0.4 eV per atom on average, and a compound carries its elements' errors in proportion.", "The formation energy leaves out zero-point energy, which matters with so much hydrogen, and in our tests those of compounds rich in N–H bonds lay 0.06 to 0.19 eV per atom below their measured enthalpies.", "An organic compound can lie far above the hull and still keep, since its bonds change only over high barriers.", "The groups are judged by their atoms' distances, and leave out bonds to metals.", "A label such as C1 counts that element's sites, in the structure's order.", "The formation energy is relative to fcc Ag, graphite, O₂ molecules, N₂ molecules, H₂ molecules and Cl₂ molecules.", "Our list of phases has no other structure of this formula, so none was compared.", "r²SCAN+rVV10 puts Cu's and Ag's filled d levels too high, so such a compound's gap is typically 0.6 to 1.1 eV too narrow, and can close."], "structure": {"cell": {"a": 7.677, "b": 13.062, "c": 8.171}, "sites": [["Ag", "4c", 0.1007, 0.2337, 0.2965], ["C", "4c", 0.085, 0.6528, 0.009], ["C", "4c", 0.1618, 0.5817, 0.2548], ["C", "4c", 0.1869, 0.5847, 0.9178], ["C", "4c", 0.2238, 0.0101, 0.9927], ["C", "4c", 0.2357, 0.0094, 0.8235], ["O", "4c", 0.1268, 0.3969, 0.5315], ["O", "4c", 0.1245, 0.9058, 0.3423], ["O", "4c", 0.1791, 0.7773, 0.5021], ["N", "4c", 0.0718, 0.6521, 0.1702], ["N", "4c", 0.2061, 0.5954, 0.7494], ["N", "4c", 0.2272, 0.86, 0.4376], ["H", "4c", 0.0949, 0.6162, 0.6902], ["H", "4c", 0.1461, 0.5834, 0.3861], ["H", "4c", 0.1465, 0.9537, 0.0575], ["H", "4c", 0.1678, 0.9517, 0.7526], ["H", "4c", 0.2599, 0.5314, 0.698], ["Cl", "4c", 0.0298, 0.2536, 0.9042]], "relaxed_in": "r²SCAN+rVV10", "before_relaxation": {"source": "a measured one from the Crystallography Open Database", "space_group": "P2_12_12", "cell": {"a": 7.832, "b": 13.343, "c": 8.27}, "sites": [["Ag", "4c", 0.1, 0.2317, 0.303], ["C", "4c", 0.0849, 0.6575, 0.0097], ["C", "4c", 0.1559, 0.5843, 0.2498], ["C", "4c", 0.1829, 0.5896, 0.9207], ["C", "4c", 0.2333, 0.0163, 0.9939], ["C", "4c", 0.2438, 0.0134, 0.8268], ["O", "4c", 0.1299, 0.3952, 0.533], ["O", "4c", 0.1321, 0.9053, 0.3375], ["O", "4c", 0.1722, 0.7863, 0.5026], ["N", "4c", 0.0693, 0.656, 0.17], ["N", "4c", 0.2019, 0.6022, 0.7504], ["N", "4c", 0.2258, 0.8622, 0.4362], ["H", "4c", 0.109, 0.619, 0.703], ["H", "4c", 0.148, 0.5823, 0.362], ["H", "4c", 0.1693, 0.9684, 0.0486], ["H", "4c", 0.185, 0.9652, 0.7678], ["H", "4c", 0.244, 0.552, 0.701], ["Cl", "4c", 0.0206, 0.2482, 0.9094]]}}, "values": {"formation_energy_eV_per_atom": -0.169, "energy_above_hull_meV_per_atom": 459, "cohesive_energy_eV_per_atom": 4.48, "band_gap_eV": 2.7, "gap_is_direct": false, "least_direct_gap_eV": 2.74, "density_g_per_cm3": 2.42, "volume_Å3_per_atom": 11.38, "magnetic_order": "none", "covalent_groups_of_non_metals_per_formula_unit": {"C5H5ClN2": 1, "NO3": 1}, "dimensions_of_bonding": 2, "is_polar": false, "nearest_neighbours_Å": {"N–H": 1.02, "C–H": 1.08, "O–N": 1.25, "C–N": 1.32, "C–Cl": 1.73, "Ag–N": 2.25}, "neighbours": {"Ag": "2 N at 2.25 and 2.37 Å and 4 O at 2.43 to 2.88 Å [2 more N at 3.03 Å]", "C1": "1 N at 1.32 Å, 1 C at 1.40 Å (N–C–C 125°) and 1 Cl at 1.73 Å", "C2": "1 H at 1.08 Å, 1 N at 1.34 Å and 1 C at 1.39 Å (N–C–C 121°)", "C3": "1 N at 1.39 Å and 2 C at 1.40 Å", "C4 and C5": "1 H at 1.08 Å and 2 C at 1.39 to 1.40 Å (C–C–C 120°)", "O1": "1 N at 1.25 Å and 1 Ag at 2.88 Å (N–O–Ag 85°)", "O2": "1 N at 1.26 Å and 1 Ag at 2.54 Å (N–O–Ag 100°)", "O3": "1 N at 1.26 Å and 2 Ag at 2.43 and 2.73 Å", "N1": "2 C at 1.32 and 1.34 Å (119° apart) and 1 Ag at 2.25 Å", "N2": "2 H at 1.02 Å (111° apart), 1 C at 1.39 Å and 1 Ag at 2.37 Å (C–N–Ag 107°)", "N3": "3 O (1 at 1.25 and 2 at 1.26 Å)", "H1": "1 N at 1.02 Å, facing 1 O at 2.15 Å (N–H···O 159°)", "H2, H3 and H4": "1 C at 1.08 Å", "H5": "1 N at 1.02 Å, facing 1 O at 1.89 Å (N–H···O 166°)", "Cl": "1 C at 1.73 Å"}, "shortest_distances_of_other_pairs_Å": {"Ag–C": 3.08}, "lowest_mixture_of_other_formulas": [{"formula": "C3H3O3N3", "space_group": "C2/c", "share_of_atoms": 0.518, "formation_energy_eV_per_atom": -0.711, "structure_is_from": "the Materials Project"}, {"formula": "NH4Cl", "space_group": "P-43m", "share_of_atoms": 0.222, "formation_energy_eV_per_atom": -0.706, "structure_is_from": "the Materials Project"}, {"formula": "C", "share_of_atoms": 0.13}, {"formula": "CO2", "space_group": "Pa-3", "share_of_atoms": 0.056, "formation_energy_eV_per_atom": -1.384, "structure_is_from": "the Materials Project"}, {"formula": "AgCl", "space_group": "Fm-3m", "share_of_atoms": 0.037, "formation_energy_eV_per_atom": -0.673, "structure_is_from": "the Materials Project"}, {"formula": "Ag", "share_of_atoms": 0.037}], "energy_above_that_mixture_meV_per_atom": 459}, "measured": ["Measured at 298 K: a = 7.832 Å, b = 13.343 Å and c = 8.270 Å (Tong et al., Acta Crystallographica C, 2002; COD 2012960). The relaxed volume is 5.2% smaller. In the measured cell, the relaxed fractional coordinates put every atom but H within 0.14 Å of its measured place, and every H within 0.31 Å. A measured place of H is often rough, above all where it was found with X-rays, which hardly see H and put it too near the atom that it is bonded to.", "Measured: volume 12.00 Å³/atom (298 K, diffraction)."], "notes_on_the_results": {"notes": ["DFT reaches this structure both by itself and after a learned potential has taken the relaxation's first steps. No distortion of lower symmetry was looked for, except any that an order of spins or orbitals brings, so the crystal may be unstable against one.", "Its volume ends 5% smaller than in the measured structure from which it began. The calculation leaves out thermal and zero-point expansion.", "Through its 4 O, Ag shares edges with 2 N, and corners with 2 Ag (Ag–O–Ag 162°). Through its 3 O, N3 shares edges with 2 Ag. That count leaves out C and Cl.", "The strongest bonds, judged by their lengths, form layers, and the shortest contact between those is O–H at 1.89 Å. Between atoms other than H it is O–N at 2.90 Å.", "No moments survive from a start with parallel spins.", "The band gap is indirect, from the zone-boundary point k = (0, 0, 0.5) to the zone-boundary point k = (0.5, 0, 0). The least direct gap lies at a point near k = (0.42, 0, 0.5). Here k is in the reciprocal axes of the conventional cell."]}, "run_times": {"relaxation_and_ground_state": ["The learned potential PET-MAD, first guess at the structure, which DFT may not use (72 atoms): 29 s on 4 vCPUs (AMD EPYC).", "r²SCAN+rVV10 single point, 2 runs (72 atoms, 18 k-points, spin-polarised): 26 to 32 s each on 16 vCPUs (AMD EPYC).", "r²SCAN+rVV10 relaxation, 3 runs (72 atoms): from 30 s (75 k-points, 2 steps) to 84 s (18 k-points, 14 steps) on 16 vCPUs, summing to 2.5 min.", "r²SCAN+rVV10 single point with band energies, 3 runs (72 atoms, 18 k-points): from 21 s (bands at 7 k-points) to 29 s (bands at 24 k-points) on 16 vCPUs (AMD EPYC), summing to 73 s.", "Together these used 77 vCPU-minutes."]}}